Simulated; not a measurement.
{"formula": "LiIrB", "space_group": "Fddd", "property": "optical response and colour of a metal", "method": {"name": "r²SCAN", "program": "dft", "known_error": "In our tests on 21 metals, its reflectance near 633 nm missed the measured one by 4 percentage points in the median, but by 19 to 28 in copper, TiN and AuAl₂, and in an earlier test by 38 in VN."}, "notes": ["The spectrum is that of independent particles, without local fields or spin–orbit coupling. The free electrons' damping isn't calculated, but taken as 0.1 eV. The transitions between bands are smeared by 0.1 eV, and their lifetimes, which would smooth peaks and dips, are left out.", "A reflectance is a flat surface's at normal incidence, and the colour is that of its mirror reflection in daylight. They and ε are means over polarisations. The film is free-standing and has that mean ε, and the sunlight is AM1.5G. The sphere is far smaller than the wavelength, and a value for a range is a mean over photon energy.", "The lowest plasmon is taken as the first energy at which ε₁ rises through zero with an ε₂ under 2, or under 5 if that zero is sharp. The strongest peak of energy loss can lie far higher. Over 8 eV ε₁ often grazes zero, so the plasmon can be many eV wide, and another zero could have counted. Its energy hasn't been tested against measurement."], "values": {"unscreened_plasma_energy_of_free_electrons_eV": 2.16, "least_unscreened_plasma_energy_over_polarisations_eV": 1.82, "polarisation_of_plasmon_and_onset": "along b", "lowest_plasmon_eV": 17.95, "interband_onset_eV": null, "reflectance_percent": {"450 nm": 45, "550 nm": 43, "633 nm": 45, "650 nm": 44}, "permittivity_at_633_nm": {"ε1": 11, "ε2": 16}, "interband_ε2": {"0.5 eV": 16, "0.75 eV": 14, "1 eV": 13, "1.25 eV": 18, "1.5 eV": 12, "2 eV": 16, "3 eV": 16, "5 eV": 7.3}, "colour_CIELAB": {"L*": 72, "a*": 0, "b*": -2, "C*": 2}, "sunlight_absorbed_by_an_opaque_piece_percent": 55, "daylight_through_a_10_nm_film_percent": 28, "width_of_hyperbolic_range_eV": 0.0, "absorption_of_a_small_sphere_in_water_um2_per_um3": {"400 to 700 nm": 11, "700 to 1350 nm": 4.5}, "mean_interband_ε2_from_800_to_2500_nm": 15}, "structure": {"origin_choice": 2, "cell": {"a": 6.131, "b": 9.184, "c": 10.444}, "sites": [["Li", "16c", 0, 0, 0], ["Ir", "16g", 0.125, 0.125, 0.4919], ["B", "16f", 0.125, 0.4487, 0.125]], "relaxed_in": "r²SCAN", "starting_structure": "a measured one from the Crystallography Open Database"}, "ground_state": {"method": "r²SCAN", "program": "dft", "energy_above_hull_meV_per_atom": 0, "magnetic_order": "none"}, "notes_on_the_results": {"notes": ["The free electrons' plasma energy is 2.16 eV (2.0 along a, 2.6 along b and 1.8 along c). The plasmon is given for light polarised along b, where the crystal conducts best. That polarisation's ε₁ first rises through zero at 0.54 eV, but with an ε₂ of 25 that is too damped to count as a plasmon. The lowest zero that is sharp, or has little loss, is the plasmon at 17.95 eV.", "Up to 8 eV, the mean ε₂ of the transitions between bands has local peaks of 18 at 1.3 eV, 16 at 1.9 eV and 17 at 2.6 eV. For light polarised along b, the ε₂ of the transitions between bands is already over 1 at 0.3 eV, the lowest energy that is looked at, so no onset is given. A clear window, in which it stays under 1 just above the plasmon, is looked for only where the plasmon lies under 5 eV.", "At 633 nm, by axis, ε is 9.4 + 26i along a, 13 + 8.9i along b and 10 + 14i along c. Depending on the polarisation, it reflects 54% along a, 37% along b and 43% along c, a contrast of 17 points.", "The absorption of a small sphere of it in water has no strong, clear peak between 0.5 and 5 eV, but rises to 55 μm² per μm³ by 5 eV. The sphere's plasmon needs ε₁ near −3.5 and a small ε₂.", "From 6.40 eV to 7.29 eV, ε₁ is negative for one polarisation and positive for another, and that is the widest of several such stretches. But to count as hyperbolic it has to be larger in size than ε₂ in both, and no such range is 0.05 eV wide. Within that stretch it comes nearest at 7.06 eV, where ε is 0.64 + 5.3i along a, −0.68 + 6.0i along b and −0.68 + 5.7i along c."]}, "run_times": {"this_property": ["r²SCAN single point with independent-particle optics (12 atoms, 8×8×8 k-mesh, 68 empty bands): 13 min on 4 vCPUs (AMD EPYC)."]}}